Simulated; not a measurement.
{"formula": "MgPt3O6", "space_group": "Cmmm", "property": "Bader charges", "method": {"name": "r²SCAN, with Bader's analysis of the density", "program": "our DFT code", "known_error": "In our tests on over 100 crystals, our DFT code's and VASP's mean charges of an element differed by 0.01 e in the median, and by about 0.3 e at most, in perchlorates, where our DFT code's match a calculation with all the electrons."}, "notes": ["Sites are numbered by element in the order of the structure's list, and are given only where an element's atoms differ by 0.05 e or more.", "A Bader charge is not an oxidation state: in a salt it's usually smaller, and in an alloy it also counts how the atoms share the space.", "Our own script averages the atoms' charges, and gives any maximum of the density on a bond between two like atoms of a non-metal or metalloid to those atoms.", "The values leave out spin–orbit coupling."], "caution": "The crystal's structure or ground state is in some doubt; see the notes after the results.", "values": {"mean_charges_e": {"Mg": 1.77, "Pt": 1.39, "O": -0.99}, "charges_of_unlike_sites_e": {"Pt1": 1.0, "Pt2": 1.58, "O1": -1.11, "O2": -0.93}, "mean_basin_volumes_Å3": {"Mg": 5.1, "Pt": 14.3, "O": 10.6}}, "structure": {"cell": {"a": 7.094, "b": 9.909, "c": 3.187}, "sites": [["Mg", "2a", 0, 0, 0], ["Pt", "2b", 0.5, 0, 0], ["Pt", "4f", 0.25, 0.25, 0.5], ["O", "4j", 0, 0.1482, 0.5], ["O", "8p", 0.2129, 0.3727, 0]], "relaxed_in": "r²SCAN", "starting_structure": "a calculated one from the Materials Project"}, "ground_state": {"method": "r²SCAN", "program": "our DFT code", "energy_above_hull_meV_per_atom": 0, "magnetic_order": "none"}, "notes_on_the_results": {"notes": ["The remaining notes are on the crystal's structure and ground state.", "In our tests on compounds of Rh, Ir, Pd, Pt or Au with oxygen or a halogen, so narrow a gap in r²SCAN was typically 45 to 65% narrower than HSE06's, which may itself be too wide."]}, "run_times": {"this_property": ["Our DFT code, r²SCAN single point with Bader charges (10 atoms, 336 k-points): 16 s on 4 vCPUs (AMD EPYC)."]}}